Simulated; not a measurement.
{"formula": "Cs2PoI6", "space_group": "Fm-3m", "property": "lattice thermal conductivity", "of": {"temperature_K": 600}, "method": {"name": "the phonons' Boltzmann equation by relaxation times, with three-phonon and isotope scattering, and wave-like tunnelling between branches, on forces from r²SCAN+rVV10", "program": "The DFT code and phono3py 4.13, with our own scripts for the force constants", "known_error": "In our tests near 300 K, some in PBEsol, crystals that were too anharmonic for this method or had imaginary modes came out at 0.3 to 4 times the measured value."}, "notes": ["The crystal is taken as perfectly ordered, and any mixing of its elements on one kind of site, as in a solid solution, would usually lower the conductivity, and greatly if their masses differ widely.", "Po is taken as one isotope, and the defects that radioactive decay leaves in a real crystal, which lower its conductivity, are left out.", "Wavevectors q are in the reciprocal axes of the conventional cell.", "The vibrations are calculated without spin–orbit coupling, which can shift them with such heavy atoms.", "The remaining notes are on the crystal's structure and ground state.", "Nearly all the compounds of Po from which the hull is built are copies of like elements' compounds, so a missing competing phase is likelier than usual.", "Without spin–orbit coupling, the gap in r²SCAN+rVV10 of a compound of Pb, Bi or Po can be far wider than the real one, as it is in PbTe and Bi₂Te₃.", "With spin–orbit coupling a gap in r²SCAN+rVV10 is usually too narrow, so it needn't be nearer the real one than the gap without."], "caution": "Some of these results are doubtful; see the notes after them.", "structure": {"cell": {"a": 11.786}, "sites": [["Cs", "8c", 0.25, 0.25, 0.25], ["Po", "4a", 0, 0, 0], ["I", "24e", 0.2542, 0, 0]], "relaxed_in": "r²SCAN+rVV10", "starting_structure": "a calculated one from the Materials Cloud three-dimensional crystals database, as copied in the data set Massive Atomic Diversity"}, "values": {"conductivity_W_per_m_K": null}, "ground_state": {"method": "r²SCAN+rVV10", "program": "dft", "energy_above_hull_meV_per_atom": 0, "magnetic_order": "none"}, "notes_on_the_results": {"notes": ["The conductivity isn't settled, since the fitted force constants give imaginary phonons, among them one of 5i cm⁻¹ at q = (1/2, 0, 0) (in the Brillouin zone of Fm-3m), moving the atoms mostly across the wavevector, with 100% of its kinetic energy on I, which may be the fit's error or a real instability.", "With the imaginary modes simply left out, phono3py gives 0.14 W/(m K) at 600 K, as a mean over directions. That is by relaxation times and tunnelling, and without four-phonon scattering. It may be far off, and counts as no value. In our test in DFT, five real crystals with modes of up to 110i cm⁻¹ came out at 0.3 to 1.9 times their measured conductivities.", "In its harmonic spectrum, by frozen waves, a mode at Γ or on the zone's boundary is too soft, beside the calculation's noise, to be sure of its frequency or that it's real."]}, "run_times": {"this_property": ["Drawing of randomly displaced supercells: 1 s on 4 vCPUs (AMD EPYC).", "r²SCAN+rVV10 single point, 6 runs (27 atoms, 4 k-points): 1.9 to 2.4 min each on 4 vCPUs (AMD EPYC), summing to 13 min.", "r²SCAN+rVV10 single point, 54 runs: from 38 s (27 atoms, 2×2×2 k-mesh) to 2.6 min (45 atoms, 12 k-points) on 16 vCPUs, summing to 68 min.", "r²SCAN DFPT permittivity and Born charges with their ground state (9 atoms, 4×4×4 k-mesh, 6×6×6 k-mesh for the field's response in a reduced basis): 2.9 min on 16 vCPUs (AMD EPYC).", "phono3py, harmonic phonons, after a fit of force constants to given forces (9 atoms, 1,331 q-points): 17 s on 16 vCPUs (AMD EPYC).", "phono3py, phonon Boltzmann transport by relaxation times with three-phonon scattering, after a fit of force constants to given forces (9 atoms, 1,331 q-points): 34 s on 16 vCPUs (AMD EPYC).", "Together these used 20 vCPU-hours."]}}